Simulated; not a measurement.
{"material": "amorphous Hf₀.₉Y₀.₁O₁.₁₉N₀.₅₁ on 4H-SiC", "family": "amorphous insulators on GaN and silicon carbide", "design": {"channel": "4H-SiC", "host": "Hf", "guest": "Y", "share": 0.1, "nitrogen": 0.3}, "what": "one periodic stack of amorphous Hf₀.₉Y₀.₁O₁.₁₉N₀.₅₁ and 4H-SiC(0001), with two interfaces", "formula": "Hf33Y4C120H24N22O51Si120", "method": "Quenched from the melt with the learned potential PET-MAD, and partly relaxed in r²SCAN with the channel's inner planes held. The barriers use this stack's line-up, HSE06 edges for the channel, and dielectric-dependent PBE0 edges for the vibrating glass. The channel is two mirrored halves, whose backs are capped with hydrogen and face each other across a gap.", "check_against_measurements": {"summary": "Barriers for holes were compared with 18 photoemission values from three groups, mostly of simple oxides on GaN. A change of insulator within one group's values was 0.63 eV off, against 1.03 eV for predicting no change, but among the metal oxides alone it was hardly better than predicting no change. Barriers for electrons failed the same check (1.6 eV off, no better than no change), and oxynitrides, the interface's own dipole and the other properties are unchecked.", "properties": {"barrier for holes": {"bar": "missed, with an error in a change of 0.63 eV, where 0.5 was allowed and predicting no change gives 1.03", "least_change_taken_as_resolved": "0.65 eV"}}, "failed": {"barrier for electrons": "an error in a change of 1.63 eV, against a bar of 0.50 and 1.60 for predicting no change"}}, "known_limit": "Against 12 measured cases on GaN and SiC, ten of this method's conduction edges were within about 0.8 eV, as often high as low. MgO's was about 3 eV too low, and that of an oxide of Al and Ti 1.5 eV too high. So a change in the barrier for electrons between insulators was no better than predicting none.", "caveats": ["By our own rule, a cell is partly crystallised if its cations' strongest Bragg peak is over half a perfect crystal's. Glassy ones have 0.15 to 0.4 of it, and some lie between.", "The hybrid's gaps of these glasses can miss those of real films by about 2 eV either way. Silica's is 9.9 eV against a measured 8.9 (Afanas'ev and Stesmans, 2000), and MgO's barriers on GaN are 2.3 eV for holes and 0.1 for electrons, against a measured 1.2 and 2.8 (Supardan and colleagues, 2019)."], "against_photoemission": "This very pair wasn't compared. In the check's HfO₂ on 4H-SiC, the insulator's conduction edge over the channel's valence edge is 0.23 eV above one group's measured value, and the barrier for holes is 0.57 eV above one group's measured value. Nitrogen moves the valence edge, and this design may miss by another amount.", "quench_ps": 13.8, "partly_crystallised": false, "strongest_bragg_peak_of_the_cations": 0.327, "barriers_ev": {"electrons": -0.175, "holes": 1.357}, "r2scan_gap_at_one_k_point_ev": 2.647, "largest_force_left_ev_angstrom": 0.115, "structure_from_learned_potential": {"lattice_angstrom": [[9.228, 5.328, 0.0], [-9.228, 5.328, 0.0], [0.0, 0.0, 43.992]], "sites_fractional": [["Si", 0.9971, 0.5055, 0.621], ["Si", 0.1651, 0.8363, 0.6251], ["Si", 0.0006, 0.0021, 0.6231], ["Si", 0.1661, 0.3364, 0.6212], ["Si", 0.3307, 0.6665, 0.6226], ["Si", 0.334, 0.1689, 0.6226], ["Si", 0.4954, 0.4977, 0.6243], ["Si", 0.6665, 0.8303, 0.6245], ["Si", 0.5003, 0.0021, 0.6231], ["Si", 0.667, 0.3335, 0.623], ["Si", 0.8259, 0.6642, 0.6231], ["Si", 0.8377, 0.1691, 0.6242], ["C", 0.1664, 0.6707, 0.6088], ["C", 0.3325, 0.0014, 0.6091], ["C", 0.1671, 0.1688, 0.6087], ["C", 0.3327, 0.501, 0.6084], ["C", 0.5006, 0.8341, 0.6096], ["C", 0.5, 0.3342, 0.6091], ["C", 0.6615, 0.6643, 0.6089], ["C", 0.8322, 0.9997, 0.6094], ["C", 0.6688, 0.1672, 0.609], ["C", 0.8298, 0.5012, 0.608], ["C", 0.9969, 0.8324, 0.6098], ["C", 0.9997, 0.3367, 0.6085], ["Si", 0.1669, 0.668, 0.5658], ["Si", 0.3331, 0.0001, 0.566], ["Si", 0.1668, 0.1668, 0.5656], ["Si", 0.3336, 0.5004, 0.5656], ["Si", 0.5005, 0.8337, 0.5662], ["Si", 0.5001, 0.3336, 0.5659], ["Si", 0.6656, 0.6663, 0.566], ["Si", 0.8325, 0.9996, 0.5662], ["Si", 0.6671, 0.1665, 0.566], ["Si", 0.8323, 0.5002, 0.5654], ["Si", 0.9993, 0.8329, 0.5663], ["Si", 0.9996, 0.3336, 0.5655], ["C", 0.1667, 0.5, 0.5515], ["C", 0.3333, 0.8333, 0.5515], ["C", 0.1667, 1.0, 0.5515], ["C", 0.3333, 0.3333, 0.5515], ["C", 0.5, 0.6667, 0.5515], ["C", 0.5, 0.1667, 0.5515], ["C", 0.6667, 0.5, 0.5515], ["C", 0.8333, 0.8333, 0.5515], ["C", 0.6667, 1.0, 0.5515], ["C", 0.8333, 0.3333, 0.5515], ["C", 0.0, 0.6667, 0.5515], ["C", 0.0, 0.1667, 0.5515], ["Si", 0.1667, 0.5, 0.5085], ["Si", 0.3333, 0.8333, 0.5085], ["Si", 0.1667, 1.0, 0.5085], ["Si", 0.3333, 0.3333, 0.5085], ["Si", 0.5, 0.6667, 0.5085], ["Si", 0.5, 0.1667, 0.5085], ["Si", 0.6667, 0.5, 0.5085], ["Si", 0.8333, 0.8333, 0.5085], ["Si", 0.6667, 1.0, 0.5085], ["Si", 0.8333, 0.3333, 0.5085], ["Si", 0.0, 0.6667, 0.5085], ["Si", 0.0, 0.1667, 0.5085], ["C", 0.1667, 0.6667, 0.4941], ["C", 0.3333, 0.0, 0.4941], ["C", 0.1667, 0.1667, 0.4941], ["C", 0.3333, 0.5, 0.4941], ["C", 0.5, 0.8333, 0.4941], ["C", 0.5, 0.3333, 0.4941], ["C", 0.6667, 0.6667, 0.4941], ["C", 0.8333, 0.0, 0.4941], ["C", 0.6667, 0.1667, 0.4941], ["C", 0.8333, 0.5, 0.4941], ["C", 0.0, 0.8333, 0.4941], ["C", 0.0, 0.3333, 0.4941], ["Si", 0.1667, 0.6667, 0.4512], ["Si", 0.3333, 0.0, 0.4512], ["Si", 0.1667, 0.1667, 0.4512], ["Si", 0.3333, 0.5, 0.4512], ["Si", 0.5, 0.8333, 0.4512], ["Si", 0.5, 0.3333, 0.4512], ["Si", 0.6667, 0.6667, 0.4512], ["Si", 0.8333, 0.0, 0.4512], ["Si", 0.6667, 0.1667, 0.4512], ["Si", 0.8333, 0.5, 0.4512], ["Si", 0.0, 0.8333, 0.4512], ["Si", 0.0, 0.3333, 0.4512], ["C", 1.0, 0.5, 0.437], ["C", 0.1667, 0.8333, 0.437], ["C", 0.0, 0.0, 0.437], ["C", 0.1667, 0.3333, 0.437], ["C", 0.3333, 0.6667, 0.437], ["C", 0.3333, 0.1667, 0.437], ["C", 0.5, 0.5, 0.437], ["C", 0.6667, 0.8333, 0.437], ["C", 0.5, 1.0, 0.437], ["C", 0.6667, 0.3333, 0.437], ["C", 0.8333, 0.6667, 0.437], ["C", 0.8333, 0.1667, 0.437], ["Si", 1.0, 0.5, 0.394], ["Si", 0.1667, 0.8333, 0.394], ["Si", 0.0, 0.0, 0.394], ["Si", 0.1667, 0.3333, 0.394], ["Si", 0.3333, 0.6667, 0.394], ["Si", 0.3333, 0.1667, 0.394], ["Si", 0.5, 0.5, 0.394], ["Si", 0.6667, 0.8333, 0.394], ["Si", 0.5, 1.0, 0.394], ["Si", 0.6667, 0.3333, 0.394], ["Si", 0.8333, 0.6667, 0.394], ["Si", 0.8333, 0.1667, 0.394], ["C", 0.1667, 0.6667, 0.3797], ["C", 0.3333, 0.0, 0.3797], ["C", 0.1667, 0.1667, 0.3797], ["C", 0.3333, 0.5, 0.3797], ["C", 0.5, 0.8333, 0.3797], ["C", 0.5, 0.3333, 0.3797], ["C", 0.6667, 0.6667, 0.3797], ["C", 0.8333, 0.0, 0.3797], ["C", 0.6667, 0.1667, 0.3797], ["C", 0.8333, 0.5, 0.3797], ["C", 0.0, 0.8333, 0.3797], ["C", 0.0, 0.3333, 0.3797], ["H", 0.1667, 0.6667, 0.3553], ["H", 0.3333, 0.0, 0.3553], ["H", 0.1667, 0.1667, 0.3553], ["H", 0.3333, 0.5, 0.3553], ["H", 0.5, 0.8333, 0.3553], ["H", 0.5, 0.3333, 0.3553], ["H", 0.6667, 0.6667, 0.3553], ["H", 0.8333, 0.0, 0.3553], ["H", 0.6667, 0.1667, 0.3553], ["H", 0.8333, 0.5, 0.3553], ["H", 0.0, 0.8333, 0.3553], ["H", 0.0, 0.3333, 0.3553], ["Si", 0.0003, 0.5016, 0.0005], ["Si", 0.1679, 0.8361, 0.9987], ["Si", 0.9995, 0.0003, 0.9984], ["Si", 0.1654, 0.3324, 0.9994], ["Si", 0.3305, 0.6641, 0.9998], ["Si", 0.3397, 0.1743, 0.9977], ["Si", 0.5013, 0.5025, 0.0026], ["Si", 0.6649, 0.834, 0.0005], ["Si", 0.5021, 0.0043, 0.9998], ["Si", 0.6692, 0.3369, 0.9998], ["Si", 0.833, 0.6699, 0.0003], ["Si", 0.8327, 0.166, 0.9997], ["C", 0.1668, 0.6683, 0.0139], ["C", 0.3347, 0.0037, 0.0132], ["C", 0.1681, 0.1679, 0.0127], ["C", 0.3303, 0.4989, 0.0143], ["C", 0.497, 0.8334, 0.0133], ["C", 0.5026, 0.3355, 0.0147], ["C", 0.6674, 0.6696, 0.0153], ["C", 0.8336, 0.0004, 0.014], ["C", 0.6684, 0.1689, 0.0141], ["C", 0.835, 0.5026, 0.014], ["C", 0.0017, 0.8361, 0.014], ["C", 0.0, 0.3341, 0.0136], ["Si", 0.1667, 0.6673, 0.0571], ["Si", 0.3333, 0.0008, 0.0566], ["Si", 0.1671, 0.1667, 0.0565], ["Si", 0.3321, 0.4995, 0.0574], ["Si", 0.4991, 0.8333, 0.057], ["Si", 0.5002, 0.333, 0.0573], ["Si", 0.6673, 0.6676, 0.0577], ["Si", 0.8336, 1.0, 0.057], ["Si", 0.6668, 0.1669, 0.0571], ["Si", 0.8337, 0.5005, 0.0572], ["Si", 0.0006, 0.8342, 0.0569], ["Si", 0.0001, 0.3333, 0.0571], ["C", 0.1667, 0.5, 0.0714], ["C", 0.3333, 0.8333, 0.0714], ["C", 0.1667, 1.0, 0.0714], ["C", 0.3333, 0.3333, 0.0714], ["C", 0.5, 0.6667, 0.0714], ["C", 0.5, 0.1667, 0.0714], ["C", 0.6667, 0.5, 0.0714], ["C", 0.8333, 0.8333, 0.0714], ["C", 0.6667, 1.0, 0.0714], ["C", 0.8333, 0.3333, 0.0714], ["C", 0.0, 0.6667, 0.0714], ["C", 0.0, 0.1667, 0.0714], ["Si", 0.1667, 0.5, 0.1145], ["Si", 0.3333, 0.8333, 0.1145], ["Si", 0.1667, 1.0, 0.1145], ["Si", 0.3333, 0.3333, 0.1145], ["Si", 0.5, 0.6667, 0.1145], ["Si", 0.5, 0.1667, 0.1145], ["Si", 0.6667, 0.5, 0.1145], ["Si", 0.8333, 0.8333, 0.1145], ["Si", 0.6667, 1.0, 0.1145], ["Si", 0.8333, 0.3333, 0.1145], ["Si", 0.0, 0.6667, 0.1145], ["Si", 0.0, 0.1667, 0.1145], ["C", 0.1667, 0.6667, 0.1288], ["C", 0.3333, 0.0, 0.1288], ["C", 0.1667, 0.1667, 0.1288], ["C", 0.3333, 0.5, 0.1288], ["C", 0.5, 0.8333, 0.1288], ["C", 0.5, 0.3333, 0.1288], ["C", 0.6667, 0.6667, 0.1288], ["C", 0.8333, 0.0, 0.1288], ["C", 0.6667, 0.1667, 0.1288], ["C", 0.8333, 0.5, 0.1288], ["C", 0.0, 0.8333, 0.1288], ["C", 0.0, 0.3333, 0.1288], ["Si", 0.1667, 0.6667, 0.1717], ["Si", 0.3333, 0.0, 0.1717], ["Si", 0.1667, 0.1667, 0.1717], ["Si", 0.3333, 0.5, 0.1717], ["Si", 0.5, 0.8333, 0.1717], ["Si", 0.5, 0.3333, 0.1717], ["Si", 0.6667, 0.6667, 0.1717], ["Si", 0.8333, 0.0, 0.1717], ["Si", 0.6667, 0.1667, 0.1717], ["Si", 0.8333, 0.5, 0.1717], ["Si", 0.0, 0.8333, 0.1717], ["Si", 0.0, 0.3333, 0.1717], ["C", 1.0, 0.5, 0.1859], ["C", 0.1667, 0.8333, 0.1859], ["C", 0.0, 0.0, 0.1859], ["C", 0.1667, 0.3333, 0.1859], ["C", 0.3333, 0.6667, 0.1859], ["C", 0.3333, 0.1667, 0.1859], ["C", 0.5, 0.5, 0.1859], ["C", 0.6667, 0.8333, 0.1859], ["C", 0.5, 1.0, 0.1859], ["C", 0.6667, 0.3333, 0.1859], ["C", 0.8333, 0.6667, 0.1859], ["C", 0.8333, 0.1667, 0.1859], ["Si", 1.0, 0.5, 0.2289], ["Si", 0.1667, 0.8333, 0.2289], ["Si", 0.0, 0.0, 0.2289], ["Si", 0.1667, 0.3333, 0.2289], ["Si", 0.3333, 0.6667, 0.2289], ["Si", 0.3333, 0.1667, 0.2289], ["Si", 0.5, 0.5, 0.2289], ["Si", 0.6667, 0.8333, 0.2289], ["Si", 0.5, 1.0, 0.2289], ["Si", 0.6667, 0.3333, 0.2289], ["Si", 0.8333, 0.6667, 0.2289], ["Si", 0.8333, 0.1667, 0.2289], ["C", 0.1667, 0.6667, 0.2433], ["C", 0.3333, 0.0, 0.2433], ["C", 0.1667, 0.1667, 0.2433], ["C", 0.3333, 0.5, 0.2433], ["C", 0.5, 0.8333, 0.2433], ["C", 0.5, 0.3333, 0.2433], ["C", 0.6667, 0.6667, 0.2433], ["C", 0.8333, 0.0, 0.2433], ["C", 0.6667, 0.1667, 0.2433], ["C", 0.8333, 0.5, 0.2433], ["C", 0.0, 0.8333, 0.2433], ["C", 0.0, 0.3333, 0.2433], ["H", 0.1667, 0.6667, 0.2676], ["H", 0.3333, 0.0, 0.2676], ["H", 0.1667, 0.1667, 0.2676], ["H", 0.3333, 0.5, 0.2676], ["H", 0.5, 0.8333, 0.2676], ["H", 0.5, 0.3333, 0.2676], ["H", 0.6667, 0.6667, 0.2676], ["H", 0.8333, 0.0, 0.2676], ["H", 0.6667, 0.1667, 0.2676], ["H", 0.8333, 0.5, 0.2676], ["H", 0.0, 0.8333, 0.2676], ["H", 0.0, 0.3333, 0.2676], ["N", 0.503, 0.8241, 0.8881], ["N", 0.6303, 0.6253, 0.9092], ["Hf", 0.0371, 0.3976, 0.6869], ["O", 0.152, 0.1187, 0.8982], ["Hf", 0.7468, 0.3802, 0.744], ["N", 0.4558, 0.1138, 0.8311], ["O", 0.5109, 0.0143, 0.962], ["O", 0.5735, 0.7363, 0.7808], ["O", 0.0034, 0.0146, 0.6601], ["O", 0.3173, 0.4966, 0.9037], ["Y", 0.5757, 0.9369, 0.7568], ["Hf", 0.2816, 0.963, 0.8091], ["O", 0.1539, 0.3501, 0.7186], ["N", 0.8422, 0.9849, 0.9025], ["Hf", 0.9766, 0.2619, 0.7502], ["O", 0.1111, 0.5839, 0.712], ["O", 0.8709, 0.539, 0.8972], ["Hf", 0.4058, 0.2334, 0.7495], ["N", 0.3751, 0.8725, 0.7178], ["Hf", 0.224, 0.2772, 0.8144], ["O", 0.6601, 0.8326, 0.9633], ["N", 0.3551, 0.0163, 0.9083], ["Hf", 0.6399, 0.6137, 0.6929], ["O", 0.7581, 0.5394, 0.7197], ["O", 0.2453, 0.1078, 0.7184], ["O", 0.3331, 0.174, 0.661], ["Hf", 0.3424, 0.1227, 0.8706], ["O", 0.9212, 0.4748, 0.7722], ["N", 0.7674, 0.929, 0.8389], ["Hf", 0.1435, 0.5312, 0.8129], ["O", 0.1077, 0.7179, 0.8086], ["Hf", 0.9341, 0.6709, 0.7839], ["Hf", 0.6875, 0.9972, 0.877], ["O", 0.2804, 0.695, 0.8443], ["Hf", 0.8467, 0.9856, 0.6884], ["O", 0.0089, 0.5076, 0.9618], ["N", 0.1675, 0.833, 0.9593], ["Y", 0.0936, 0.7167, 0.8645], ["Hf", 0.9676, 0.1484, 0.9329], ["O", 0.5212, 0.6934, 0.7201], ["Hf", 0.7834, 0.8029, 0.9348], ["O", 0.8753, 0.8309, 0.7115], ["Hf", 0.3098, 0.3212, 0.6889], ["O", 0.6846, 0.172, 0.9012], ["O", 0.4978, 0.5078, 0.9661], ["Hf", 0.4565, 0.4442, 0.9252], ["O", 0.7819, 0.1154, 0.7752], ["O", 0.6719, 0.3261, 0.66], ["O", 0.4084, 0.3824, 0.7852], ["Hf", 0.1883, 0.0149, 0.9355], ["O", 0.8729, 0.7396, 0.8511], ["O", 0.5745, 0.6102, 0.8457], ["N", 0.4511, 0.4159, 0.7255], ["Hf", 0.554, 0.3308, 0.8186], ["Hf", 0.5372, 0.1848, 0.933], ["Hf", 0.9835, 0.9595, 0.8684], ["O", 0.5509, 0.2038, 0.7207], ["O", 0.3165, 0.6478, 0.9618], ["Hf", 0.9867, 0.667, 0.9371], ["N", 0.835, 0.6759, 0.9616], ["N", 0.8567, 0.1813, 0.6639], ["O", 0.9914, 0.5155, 0.6582], ["Hf", 0.6826, 0.1797, 0.6865], ["O", 0.1685, 0.3454, 0.6594], ["O", 0.2742, 0.4689, 0.8321], ["Hf", 0.484, 0.8164, 0.6858], ["N", 0.859, 0.31, 0.7183], ["Y", 0.9799, 0.6837, 0.6933], ["O", 0.67, 0.3344, 0.9627], ["Hf", 0.3236, 0.9983, 0.6884], ["O", 0.8403, 0.1649, 0.9624], ["N", 0.4817, 0.4829, 0.6638], ["O", 0.2637, 0.5827, 0.7691], ["Y", 0.3809, 0.8375, 0.9291], ["Hf", 0.714, 0.573, 0.874], ["O", 0.1634, 0.6583, 0.909], ["O", 0.0525, 0.1366, 0.8398], ["N", 0.6687, 0.818, 0.6647], ["Hf", 0.223, 0.7286, 0.7451], ["O", 0.5099, 0.3176, 0.9015], ["Hf", 0.4113, 0.6342, 0.8662], ["O", 0.6971, 0.3949, 0.8526], ["O", 0.9987, 0.4803, 0.8465], ["O", 0.5841, 0.2735, 0.7758], ["N", 0.9969, 0.004, 0.9587], ["O", 0.371, 0.887, 0.7787], ["Hf", 0.1587, 0.4916, 0.9323], ["O", 0.7906, 0.1898, 0.8468], ["O", 0.672, 0.9963, 0.7106], ["N", 0.1676, 0.9509, 0.8496], ["Hf", 0.721, 0.7513, 0.8123], ["O", 0.383, 0.3067, 0.8451], ["N", 0.4988, 0.0045, 0.6629], ["Hf", 0.0228, 0.9463, 0.7467], ["O", 0.2331, 0.0959, 0.782], ["O", 0.9546, 0.0853, 0.7311], ["Hf", 0.8756, 0.1245, 0.8163], ["O", 0.8043, 0.6482, 0.6606], ["O", 0.1541, 0.3321, 0.9602], ["Hf", 0.4313, 0.5561, 0.7572], ["O", 0.9963, 0.335, 0.9068], ["N", 0.1649, 0.8471, 0.6641], ["O", 0.9925, 0.824, 0.9071], ["N", 0.0631, 0.7782, 0.7453], ["O", 0.7235, 0.558, 0.7992], ["N", 0.0633, 0.306, 0.7934], ["Hf", 0.8456, 0.3513, 0.8779], ["N", 0.905, 0.8548, 0.7843], ["O", 0.3312, 0.6655, 0.6598], ["N", 0.3546, 0.1854, 0.9583]]}, "structure_after_r2scan": {"lattice_angstrom": [[9.228, 5.328, 0.0], [-9.228, 5.328, 0.0], [0.0, 0.0, 43.992]], "sites_fractional": [["Si", 0.9975, 0.503, 0.621], ["Si", 0.164, 0.8333, 0.625], ["Si", 0.0003, 0.0001, 0.6231], ["Si", 0.1669, 0.3347, 0.621], ["Si", 0.3303, 0.664, 0.6224], ["Si", 0.3341, 0.1669, 0.6224], ["Si", 0.4958, 0.4959, 0.6243], ["Si", 0.667, 0.8279, 0.6246], ["Si", 0.4996, 0.9994, 0.6232], ["Si", 0.667, 0.3312, 0.623], ["Si", 0.8259, 0.6616, 0.6232], ["Si", 0.838, 0.1672, 0.6242], ["C", 0.1661, 0.6684, 0.6087], ["C", 0.3321, 0.9993, 0.6092], ["C", 0.167, 0.1668, 0.6087], ["C", 0.333, 0.4995, 0.6082], ["C", 0.5004, 0.8319, 0.6096], ["C", 0.5002, 0.3324, 0.6091], ["C", 0.6622, 0.6625, 0.609], ["C", 0.8324, 0.998, 0.6094], ["C", 0.6684, 0.1651, 0.609], ["C", 0.8302, 0.4991, 0.6081], ["C", 0.9963, 0.8306, 0.6098], ["C", 0.0002, 0.3351, 0.6085], ["Si", 0.1667, 0.6676, 0.5658], ["Si", 0.333, 0.9997, 0.566], ["Si", 0.1668, 0.1665, 0.5656], ["Si", 0.3337, 0.5001, 0.5655], ["Si", 0.5006, 0.8333, 0.5662], ["Si", 0.5002, 0.3334, 0.5659], ["Si", 0.6656, 0.6658, 0.566], ["Si", 0.8324, 0.9992, 0.5662], ["Si", 0.6671, 0.166, 0.566], ["Si", 0.8324, 0.4999, 0.5655], ["Si", 0.9991, 0.8325, 0.5663], ["Si", 0.9997, 0.3334, 0.5655], ["C", 0.1667, 0.5, 0.5515], ["C", 0.3333, 0.8333, 0.5515], ["C", 0.1667, 1.0, 0.5515], ["C", 0.3333, 0.3333, 0.5515], ["C", 0.5, 0.6667, 0.5515], ["C", 0.5, 0.1667, 0.5515], ["C", 0.6667, 0.5, 0.5515], ["C", 0.8333, 0.8333, 0.5515], ["C", 0.6667, 1.0, 0.5515], ["C", 0.8333, 0.3333, 0.5515], ["C", 0.0, 0.6667, 0.5515], ["C", 0.0, 0.1667, 0.5515], ["Si", 0.1667, 0.5, 0.5085], ["Si", 0.3333, 0.8333, 0.5085], ["Si", 0.1667, 1.0, 0.5085], ["Si", 0.3333, 0.3333, 0.5085], ["Si", 0.5, 0.6667, 0.5085], ["Si", 0.5, 0.1667, 0.5085], ["Si", 0.6667, 0.5, 0.5085], ["Si", 0.8333, 0.8333, 0.5085], ["Si", 0.6667, 1.0, 0.5085], ["Si", 0.8333, 0.3333, 0.5085], ["Si", 0.0, 0.6667, 0.5085], ["Si", 0.0, 0.1667, 0.5085], ["C", 0.1667, 0.6667, 0.4941], ["C", 0.3333, 0.0, 0.4941], ["C", 0.1667, 0.1667, 0.4941], ["C", 0.3333, 0.5, 0.4941], ["C", 0.5, 0.8333, 0.4941], ["C", 0.5, 0.3333, 0.4941], ["C", 0.6667, 0.6667, 0.4941], ["C", 0.8333, 0.0, 0.4941], ["C", 0.6667, 0.1667, 0.4941], ["C", 0.8333, 0.5, 0.4941], ["C", 0.0, 0.8333, 0.4941], ["C", 0.0, 0.3333, 0.4941], ["Si", 0.1667, 0.6667, 0.4512], ["Si", 0.3333, 0.0, 0.4512], ["Si", 0.1667, 0.1667, 0.4512], ["Si", 0.3333, 0.5, 0.4512], ["Si", 0.5, 0.8333, 0.4512], ["Si", 0.5, 0.3333, 0.4512], ["Si", 0.6667, 0.6667, 0.4512], ["Si", 0.8333, 0.0, 0.4512], ["Si", 0.6667, 0.1667, 0.4512], ["Si", 0.8333, 0.5, 0.4512], ["Si", 0.0, 0.8333, 0.4512], ["Si", 0.0, 0.3333, 0.4512], ["C", 1.0, 0.5, 0.437], ["C", 0.1667, 0.8333, 0.437], ["C", 0.0, 0.0, 0.437], ["C", 0.1667, 0.3333, 0.437], ["C", 0.3333, 0.6667, 0.437], ["C", 0.3333, 0.1667, 0.437], ["C", 0.5, 0.5, 0.437], ["C", 0.6667, 0.8333, 0.437], ["C", 0.5, 1.0, 0.437], ["C", 0.6667, 0.3333, 0.437], ["C", 0.8333, 0.6667, 0.437], ["C", 0.8333, 0.1667, 0.437], ["Si", 1.0, 0.5, 0.394], ["Si", 0.1667, 0.8333, 0.394], ["Si", 0.0, 0.0, 0.394], ["Si", 0.1667, 0.3333, 0.394], ["Si", 0.3333, 0.6667, 0.394], ["Si", 0.3333, 0.1667, 0.394], ["Si", 0.5, 0.5, 0.394], ["Si", 0.6667, 0.8333, 0.394], ["Si", 0.5, 1.0, 0.394], ["Si", 0.6667, 0.3333, 0.394], ["Si", 0.8333, 0.6667, 0.394], ["Si", 0.8333, 0.1667, 0.394], ["C", 0.1667, 0.6667, 0.3797], ["C", 0.3333, 0.0, 0.3797], ["C", 0.1667, 0.1667, 0.3797], ["C", 0.3333, 0.5, 0.3797], ["C", 0.5, 0.8333, 0.3797], ["C", 0.5, 0.3333, 0.3797], ["C", 0.6667, 0.6667, 0.3797], ["C", 0.8333, 0.0, 0.3797], ["C", 0.6667, 0.1667, 0.3797], ["C", 0.8333, 0.5, 0.3797], ["C", 0.0, 0.8333, 0.3797], ["C", 0.0, 0.3333, 0.3797], ["H", 0.1667, 0.6667, 0.3553], ["H", 0.3333, 0.0, 0.3553], ["H", 0.1667, 0.1667, 0.3553], ["H", 0.3333, 0.5, 0.3553], ["H", 0.5, 0.8333, 0.3553], ["H", 0.5, 0.3333, 0.3553], ["H", 0.6667, 0.6667, 0.3553], ["H", 0.8333, 0.0, 0.3553], ["H", 0.6667, 0.1667, 0.3553], ["H", 0.8333, 0.5, 0.3553], ["H", 0.0, 0.8333, 0.3553], ["H", 0.0, 0.3333, 0.3553], ["Si", 0.0005, 0.5003, 0.0005], ["Si", 0.1678, 0.8347, 0.9988], ["Si", 0.0001, 0.9997, 0.9985], ["Si", 0.1654, 0.331, 0.9997], ["Si", 0.3305, 0.6627, 0.0001], ["Si", 0.3406, 0.1746, 0.9974], ["Si", 0.5015, 0.5023, 0.0027], ["Si", 0.6653, 0.833, 0.0006], ["Si", 0.5021, 0.0028, 1.0], ["Si", 0.669, 0.336, 1.0], ["Si", 0.8334, 0.6687, 0.0004], ["Si", 0.8321, 0.1648, 0.0002], ["C", 0.1669, 0.6671, 0.0141], ["C", 0.3351, 0.0034, 0.013], ["C", 0.1688, 0.1672, 0.0128], ["C", 0.3305, 0.4979, 0.0146], ["C", 0.4975, 0.8325, 0.0134], ["C", 0.5031, 0.3357, 0.0147], ["C", 0.6676, 0.669, 0.0153], ["C", 0.8335, 0.9996, 0.0141], ["C", 0.668, 0.168, 0.0142], ["C", 0.8351, 0.5013, 0.0141], ["C", 0.0017, 0.8353, 0.0141], ["C", 0.9999, 0.333, 0.0137], ["Si", 0.1666, 0.667, 0.0571], ["Si", 0.3333, 0.0008, 0.0565], ["Si", 0.1673, 0.1665, 0.0565], ["Si", 0.332, 0.4992, 0.0574], ["Si", 0.4991, 0.833, 0.057], ["Si", 0.5002, 0.3329, 0.0573], ["Si", 0.6674, 0.6674, 0.0577], ["Si", 0.8336, 0.9996, 0.057], ["Si", 0.6668, 0.1668, 0.0571], ["Si", 0.8336, 0.5002, 0.0571], ["Si", 0.0005, 0.8341, 0.0568], ["Si", 1.0, 0.3332, 0.0571], ["C", 0.1667, 0.5, 0.0714], ["C", 0.3333, 0.8333, 0.0714], ["C", 0.1667, 1.0, 0.0714], ["C", 0.3333, 0.3333, 0.0714], ["C", 0.5, 0.6667, 0.0714], ["C", 0.5, 0.1667, 0.0714], ["C", 0.6667, 0.5, 0.0714], ["C", 0.8333, 0.8333, 0.0714], ["C", 0.6667, 1.0, 0.0714], ["C", 0.8333, 0.3333, 0.0714], ["C", 0.0, 0.6667, 0.0714], ["C", 0.0, 0.1667, 0.0714], ["Si", 0.1667, 0.5, 0.1145], ["Si", 0.3333, 0.8333, 0.1145], ["Si", 0.1667, 1.0, 0.1145], ["Si", 0.3333, 0.3333, 0.1145], ["Si", 0.5, 0.6667, 0.1145], ["Si", 0.5, 0.1667, 0.1145], ["Si", 0.6667, 0.5, 0.1145], ["Si", 0.8333, 0.8333, 0.1145], ["Si", 0.6667, 1.0, 0.1145], ["Si", 0.8333, 0.3333, 0.1145], ["Si", 0.0, 0.6667, 0.1145], ["Si", 0.0, 0.1667, 0.1145], ["C", 0.1667, 0.6667, 0.1288], ["C", 0.3333, 0.0, 0.1288], ["C", 0.1667, 0.1667, 0.1288], ["C", 0.3333, 0.5, 0.1288], ["C", 0.5, 0.8333, 0.1288], ["C", 0.5, 0.3333, 0.1288], ["C", 0.6667, 0.6667, 0.1288], ["C", 0.8333, 0.0, 0.1288], ["C", 0.6667, 0.1667, 0.1288], ["C", 0.8333, 0.5, 0.1288], ["C", 0.0, 0.8333, 0.1288], ["C", 0.0, 0.3333, 0.1288], ["Si", 0.1667, 0.6667, 0.1717], ["Si", 0.3333, 0.0, 0.1717], ["Si", 0.1667, 0.1667, 0.1717], ["Si", 0.3333, 0.5, 0.1717], ["Si", 0.5, 0.8333, 0.1717], ["Si", 0.5, 0.3333, 0.1717], ["Si", 0.6667, 0.6667, 0.1717], ["Si", 0.8333, 0.0, 0.1717], ["Si", 0.6667, 0.1667, 0.1717], ["Si", 0.8333, 0.5, 0.1717], ["Si", 0.0, 0.8333, 0.1717], ["Si", 0.0, 0.3333, 0.1717], ["C", 1.0, 0.5, 0.1859], ["C", 0.1667, 0.8333, 0.1859], ["C", 0.0, 0.0, 0.1859], ["C", 0.1667, 0.3333, 0.1859], ["C", 0.3333, 0.6667, 0.1859], ["C", 0.3333, 0.1667, 0.1859], ["C", 0.5, 0.5, 0.1859], ["C", 0.6667, 0.8333, 0.1859], ["C", 0.5, 1.0, 0.1859], ["C", 0.6667, 0.3333, 0.1859], ["C", 0.8333, 0.6667, 0.1859], ["C", 0.8333, 0.1667, 0.1859], ["Si", 1.0, 0.5, 0.2289], ["Si", 0.1667, 0.8333, 0.2289], ["Si", 0.0, 0.0, 0.2289], ["Si", 0.1667, 0.3333, 0.2289], ["Si", 0.3333, 0.6667, 0.2289], ["Si", 0.3333, 0.1667, 0.2289], ["Si", 0.5, 0.5, 0.2289], ["Si", 0.6667, 0.8333, 0.2289], ["Si", 0.5, 1.0, 0.2289], ["Si", 0.6667, 0.3333, 0.2289], ["Si", 0.8333, 0.6667, 0.2289], ["Si", 0.8333, 0.1667, 0.2289], ["C", 0.1667, 0.6667, 0.2433], ["C", 0.3333, 0.0, 0.2433], ["C", 0.1667, 0.1667, 0.2433], ["C", 0.3333, 0.5, 0.2433], ["C", 0.5, 0.8333, 0.2433], ["C", 0.5, 0.3333, 0.2433], ["C", 0.6667, 0.6667, 0.2433], ["C", 0.8333, 0.0, 0.2433], ["C", 0.6667, 0.1667, 0.2433], ["C", 0.8333, 0.5, 0.2433], ["C", 0.0, 0.8333, 0.2433], ["C", 0.0, 0.3333, 0.2433], ["H", 0.1667, 0.6667, 0.2676], ["H", 0.3333, 0.0, 0.2676], ["H", 0.1667, 0.1667, 0.2676], ["H", 0.3333, 0.5, 0.2676], ["H", 0.5, 0.8333, 0.2676], ["H", 0.5, 0.3333, 0.2676], ["H", 0.6667, 0.6667, 0.2676], ["H", 0.8333, 0.0, 0.2676], ["H", 0.6667, 0.1667, 0.2676], ["H", 0.8333, 0.5, 0.2676], ["H", 0.0, 0.8333, 0.2676], ["H", 0.0, 0.3333, 0.2676], ["N", 0.5051, 0.8121, 0.8886], ["N", 0.6284, 0.613, 0.91], ["Hf", 0.0366, 0.389, 0.6864], ["O", 0.1565, 0.1075, 0.8968], ["Hf", 0.747, 0.3716, 0.7439], ["N", 0.4542, 0.101, 0.8309], ["O", 0.5114, 0.0112, 0.9622], ["O", 0.5766, 0.7244, 0.7813], ["O", 0.0021, 0.0109, 0.6601], ["O", 0.3178, 0.4867, 0.9046], ["Y", 0.5791, 0.9247, 0.7567], ["Hf", 0.2807, 0.9512, 0.8085], ["O", 0.1541, 0.3433, 0.7183], ["N", 0.8432, 0.9764, 0.9026], ["Hf", 0.9783, 0.2591, 0.7503], ["O", 0.1116, 0.575, 0.712], ["O", 0.8734, 0.529, 0.8971], ["Hf", 0.4078, 0.2272, 0.7491], ["N", 0.3738, 0.8668, 0.7173], ["Hf", 0.2258, 0.2669, 0.8143], ["O", 0.6614, 0.83, 0.9632], ["N", 0.3599, 0.0134, 0.909], ["Hf", 0.6411, 0.6076, 0.6934], ["O", 0.7609, 0.5341, 0.7206], ["O", 0.2479, 0.1026, 0.7184], ["O", 0.3331, 0.1698, 0.6607], ["Hf", 0.3387, 0.1085, 0.8704], ["O", 0.9238, 0.4631, 0.7717], ["N", 0.7707, 0.917, 0.8395], ["Hf", 0.1472, 0.5212, 0.8131], ["O", 0.1097, 0.7065, 0.8081], ["Hf", 0.936, 0.6596, 0.7834], ["Hf", 0.6881, 0.9854, 0.8768], ["O", 0.2798, 0.6813, 0.8453], ["Hf", 0.847, 0.9808, 0.6889], ["O", 0.0088, 0.5048, 0.962], ["N", 0.1669, 0.8304, 0.9594], ["Y", 0.0904, 0.7019, 0.8646], ["Hf", 0.961, 0.1428, 0.9335], ["O", 0.522, 0.6899, 0.7207], ["Hf", 0.7787, 0.7942, 0.9344], ["O", 0.8717, 0.8235, 0.7118], ["Hf", 0.3118, 0.3171, 0.6884], ["O", 0.6876, 0.1612, 0.9017], ["O", 0.4966, 0.5095, 0.9663], ["Hf", 0.4535, 0.4307, 0.9268], ["O", 0.7848, 0.1052, 0.7752], ["O", 0.6714, 0.3215, 0.66], ["O", 0.4073, 0.3733, 0.7845], ["Hf", 0.1902, 0.0123, 0.9356], ["O", 0.8695, 0.7238, 0.8523], ["O", 0.5743, 0.596, 0.8461], ["N", 0.4541, 0.4111, 0.725], ["Hf", 0.555, 0.3181, 0.8187], ["Hf", 0.544, 0.1808, 0.9327], ["Hf", 0.9817, 0.9453, 0.8682], ["O", 0.5529, 0.1998, 0.7202], ["O", 0.3159, 0.6451, 0.9622], ["Hf", 0.987, 0.6631, 0.9371], ["N", 0.8365, 0.6734, 0.9617], ["N", 0.8567, 0.1771, 0.6638], ["O", 0.9923, 0.5102, 0.6584], ["Hf", 0.6809, 0.1738, 0.6861], ["O", 0.1706, 0.3415, 0.6591], ["O", 0.2771, 0.458, 0.8323], ["Hf", 0.4837, 0.8102, 0.6856], ["N", 0.8579, 0.3015, 0.7181], ["Y", 0.98, 0.6747, 0.6931], ["O", 0.6685, 0.3319, 0.9628], ["Hf", 0.321, 0.9915, 0.6879], ["O", 0.8363, 0.1611, 0.9627], ["N", 0.4827, 0.4816, 0.6638], ["O", 0.2652, 0.5747, 0.7691], ["Y", 0.3836, 0.8324, 0.9292], ["Hf", 0.7075, 0.5536, 0.8753], ["O", 0.1653, 0.6544, 0.9097], ["O", 0.0546, 0.1203, 0.8388], ["N", 0.6695, 0.8153, 0.6646], ["Hf", 0.2244, 0.7215, 0.7447], ["O", 0.5219, 0.3183, 0.9015], ["Hf", 0.4118, 0.6205, 0.867], ["O", 0.6975, 0.3791, 0.8524], ["O", 0.999, 0.4679, 0.8461], ["O", 0.5845, 0.2642, 0.7757], ["N", 0.9998, 0.0041, 0.9587], ["O", 0.3739, 0.878, 0.7784], ["Hf", 0.1596, 0.4873, 0.9328], ["O", 0.7954, 0.1778, 0.847], ["O", 0.6708, 0.9901, 0.7103], ["N", 0.1672, 0.9345, 0.8496], ["Hf", 0.7225, 0.7375, 0.8131], ["O", 0.3845, 0.2944, 0.8449], ["N", 0.4978, 0.9989, 0.6629], ["Hf", 0.0212, 0.938, 0.7471], ["O", 0.2347, 0.087, 0.7819], ["O", 0.9559, 0.0793, 0.7316], ["Hf", 0.8783, 0.1118, 0.8162], ["O", 0.8046, 0.6439, 0.6607], ["O", 0.1527, 0.3282, 0.9607], ["Hf", 0.4327, 0.548, 0.7575], ["O", 0.9984, 0.3291, 0.9072], ["N", 0.163, 0.8414, 0.664], ["O", 0.9925, 0.8175, 0.9075], ["N", 0.0646, 0.7711, 0.7448], ["O", 0.7264, 0.5467, 0.7991], ["N", 0.0659, 0.2962, 0.7935], ["Hf", 0.8473, 0.3405, 0.8775], ["N", 0.9086, 0.8433, 0.7851], ["O", 0.3305, 0.6614, 0.6596], ["N", 0.3564, 0.1886, 0.9576]]}, "definitions": "The barrier for holes is the channel's valence edge less the insulator's, and that for electrons is the insulator's conduction edge less the channel's. By our own rule, the glass's valence edge passes over one filled level for every 20 anions, which in oxides usually puts it 0.2 to 0.7 eV under the highest, and with nitrogen can put it further. Its conduction edge passes over up to as many empty levels that are spread over fewer than ten atoms.", "run_times": ["r²SCAN and HSE06 on the channel's crystal (8 atoms): 8 s on 16 vCPUs (Intel Xeon).", "melt, quench and vibrations of the glass with PET-MAD, 6 runs (105 atoms): 1,625 to 1,738 s each on 4 vCPUs (AMD EPYC).", "r²SCAN relaxation of the glass in the DFT code, 6 runs (105 atoms): 248 to 1,075 s each on 16 vCPUs (AMD EPYC, Intel Xeon).", "levels of the glass in the DFT code, once with HSE06 and twice with dielectric-dependent PBE0, 6 runs (105 atoms): 567 to 941 s each on 16 vCPUs (AMD EPYC).", "melt and quench of the insulator on the channel with PET-MAD, 10 runs (278 atoms): 1,010 to 2,193 s each on 16 vCPUs (AMD EPYC, Intel Xeon).", "r²SCAN relaxation of the stack in the DFT code, 10 runs (374 atoms): 303 to 658 s each on 16 vCPUs (AMD EPYC, Intel Xeon)."]}